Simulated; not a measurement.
{"formula": "MnNi14Al", "space_group": "P4/mmm", "property": "magnetocrystalline anisotropy and orbital moments", "method": {"name": "r²SCAN with spin–orbit coupling, in the projected form, by second variation, summed by tetrahedra", "program": "dft", "known_error": "On 20 ferromagnetic metals in our tests, given their measured structures and orders, it had the measured easy direction for 16 and the anisotropy constant within a factor of two for 10, but another order can reverse its sign. r²SCAN has no unique form for spins that can tilt. On 60 random magnets with small cells, in the DFT code but with smearing, older PAW data and coarser k-meshes, the spin–orbit part in its multicollinear form, which we trust less, differed from the projected form's by a median of 21%, and had the other sign for 6. In the projected form, second variation came within 10% of self-consistent runs for 56 of the 58 of those that had both."}, "notes": ["The anisotropy is for 0 K, and includes the dipolar energy. We haven't tested the orbital moments against measurements.", "An element's sites are numbered as they come in the structure.", "The remaining notes are on the crystal's structure and ground state.", "r²SCAN can give a metal moments that are too large, or that the real one lacks, and can choose the wrong order."], "values": {"anisotropy_constant_MJ_per_m3": -0.25, "anisotropy_energy_meV_per_magnetic_atom": -0.018, "easy_plane_at_right_angles_to": "c", "direction_is_clear_of_the_k_point_error": true, "field_that_turns_it_out_of_the_plane_T": 0.72, "spin_magnetisation_T": 0.85, "orbital_moments_μB": {"spins along c": {"Mn": 0.013, "Ni1": 0.069, "Ni2": 0.065, "Ni3": 0.046, "Ni4": 0.024, "Ni5": 0.045}, "spins along a": {"Mn": 0.016, "Ni1": 0.08, "Ni2": 0.076, "Ni3": 0.047, "Ni4": 0.035, "Ni5": 0.04}}}, "structure": {"cell": {"a": 4.96, "c": 7.032}, "sites": [["Mn", "1a", 0, 0, 0], ["Ni", "1b", 0, 0, 0.5], ["Ni", "1d", 0.5, 0.5, 0.5], ["Ni", "2e", 0, 0.5, 0.5], ["Ni", "2f", 0, 0.5, 0], ["Ni", "8r", 0.2506, 0.2506, 0.2555], ["Al", "1c", 0.5, 0.5, 0]], "relaxed_in": "r²SCAN", "starting_structure": "a calculated one from the Alexandria database"}, "ground_state": {"method": "r²SCAN", "program": "dft", "energy_above_hull_meV_per_atom": 23, "magnetic_order": "ferromagnetic"}, "notes_on_the_results": {"notes": ["Spin–orbit coupling is added to the collinear state by second variation. In r²SCAN the spin moments within atomic spheres are Mn 3.52, Ni1 0.87, Ni2 0.80, Ni3 0.79, Ni4 0.61, Ni5 0.70, Al −0.04 μB. The magnetic atoms are taken to be those of Mn, Ni1, Ni2, Ni3, Ni4 and Ni5.", "The spins lie in the plane at right angles to c. Along c they cost 0.0177 meV per magnetic atom more, so K = −0.246 MJ/m³, to within about 0.047 from the k-points and how they are summed.", "In meV per magnetic atom, the energy along a less that along c is made of −0.0117 from spin–orbit coupling in second variation with smearing, −0.0068 from removing the smearing and +0.0008 from the dipolar fields between the atoms (without a sample's shape). Half the change in each element's spin–orbit energy is Mn −0.0041, Ni −0.0073, Al +0.0000. That splits what two elements cause together equally between them, and would add up to the first part if second order were exact. The shares leave out what removing the smearing adds, so they are at best a rough guide to which element causes the anisotropy.", "Orbital moments are means over a site's atoms, projected on orthogonalised (Löwdin) atomic orbitals, in second variation, and positive where parallel to the atom's spin.", "As a magnet it has no easy axis, and so no magnetic hardness.", "The dipolar part is summed over the spin density of the run without spin–orbit coupling. It leaves out each atom's field on itself, taking an atom to be all the points that lie nearest to it.", "In its projected form, r²SCAN sees the spin density only along the direction that is being tested, so a tilt of the spins away from that direction has no exchange field.", "By the DFT code's own check, the state without spin–orbit coupling may be unstable. No lower one was sought, and it could have another anisotropy.", "The finest k-mesh has 5,832 points. The directions' energies are summed on it by tetrahedra, which have no smearing but converge more slowly with the k-mesh. The density, the spin and orbital moments and the elements' shares have a Gaussian smearing of 0.1 eV. The PAW data and the cutoff, of 528 eV, are the defaults of the DFT code."]}, "run_times": {"this_property": ["r²SCAN single point (16 atoms, 216 k-points, spin-polarised): 80 s on 4 vCPUs (Intel Xeon).", "NumPy and SciPy, dipolar sum over the spin density: 19 s on 4 vCPUs (Intel Xeon).", "r²SCAN single point with force-theorem magnetic anisotropy, continued from the converged state, 2 runs (16 atoms, 216 k-points, spin-polarised): 12 min (1,728-point k-mesh for the non-self-consistent bands) and 26 min (5,832-point k-mesh for the non-self-consistent bands) on 4 vCPUs (Intel Xeon).", "Together these used 2.6 vCPU-hours."]}}